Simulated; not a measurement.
{"formula": "CaV2O4", "space_group": "Fddd", "property": "lattice thermal conductivity", "of": {"temperature_K": 600}, "method": {"name": "the phonons' Boltzmann equation with three-phonon, four-phonon and isotope scattering but none by spins, and wave-like tunnelling between branches, on forces from r²SCAN+U", "program": "The DFT code, phono3py 4.13 and FourPhonon 1.3, with our own scripts for the force constants", "known_error": "Our test against measurement left out runs that failed such a check."}, "notes": ["The crystal is taken as perfectly ordered, and any mixing of its elements on one kind of site, as in a solid solution, would usually lower the conductivity, and greatly if their masses differ widely.", "Wavevectors q are in the reciprocal axes of the conventional cell.", "The remaining notes are on the crystal's structure and ground state.", "In our tests on oxides, the gap in r²SCAN with a U missed measured ones by 0.5 eV on average, and was about as often too wide as too narrow.", "r²SCAN+U can choose the wrong magnetic order, or give one to a crystal that really has none."], "caution": "Some of these results are doubtful; see the notes after them.", "structure": {"origin_choice": 2, "cell": {"a": 8.215, "b": 8.777, "c": 9.33}, "sites": [["Ca", "8a", 0.125, 0.125, 0.125], ["V", "16d", 0.5, 0.5, 0.5], ["O", "32h", 0.0078, 0.0217, 0.7253]], "relaxed_in": "r²SCAN+U (U = 1 eV on V)", "starting_structure": "a calculated one from the Materials Project"}, "values": {"conductivity_W_per_m_K": null}, "ground_state": {"method": "r²SCAN+U", "program": "dft", "energy_above_hull_meV_per_atom": 77, "magnetic_order": "antiferromagnetic"}, "notes_on_the_results": {"notes": ["Those differ slightly, which adds to the error of any difference between the runs, and can by itself fail a check.", "The conductivity isn't settled, since the fitted force constants miss the cubic forces by 38.3%, where the limit is 25%. That is a failure of the fit, which in a magnet or a metal can come of the electrons changing their state as the atoms move.", "The solution itself came to 3.59 W/(m K), as a mean over directions. That and the figures below may be far off, and count as no values. The force constants were fitted to the forces in 50 randomly displaced supercells, with Born charges found by perturbation theory with PBEsol+U, on the crystal as relaxed in that, with a U of 2.4 eV on V.", "By direction, the solution came to 3.44 W/(m K) along a, 4.25 along b and 3.08 along c.", "The forces are those of the antiferromagnetic state that was calculated, at 0 K. Its spins or orbitals then have less symmetry than the crystal, so the fit averages the force constants over their domains, and misses the harmonic forces by 4.1%. Heat that the spins carry is left out, and so is their scattering of phonons. That scattering would lower the lattice's part, above all where the spins are disordered. In our test at 300 K, MnF₂, MnO and MnTe, and NiO and Fe₂O₃ with a U, came out at 0.7 to 1.4 times their measured conductivities, but Cr₂O₃ at 3.4 times.", "The heat capacity is 3.21 MJ/(m³ K). In displacements as large as classical thermal motion's, the cubic forces are 26% of the harmonic ones. The strongest bonds set that figure, which says little of a loosely held atom. Over all the modes, most of which carry little heat, the phonons' widths are on average 5.9% of their frequencies. Four-phonon collisions make 6% of the scattering of those that carry the heat.", "Half of the heat is carried by phonons below 85 cm⁻¹, and nine tenths below 255, in a spectrum that reaches 665. Half is carried by free paths of over 7.4 nm, in modes that hold 1.1% of the heat capacity. Half is carried by phonons that are faster than 3.9 km/s, and half by those that live longer than 1.8 ps. These medians follow whichever modes still carry the heat, so more scattering can raise them.", "By frequency, in steps of 50 cm⁻¹ from zero, the shares of the heat are 21, 34, 18, 8, 8, 4, 2 and 2%, with 3% above 400. By branch, counted from the lowest at each wavevector, the first 6 carry 17, 28, 26, 3, 3 and 2%, and the other 36 together 21%.", "These are the 8 modes with the largest shares of the heat on this mesh of 500 wavevectors, each with its number of equivalent wavevectors, its frequency, speed and lifetime, and their joint share: branch 3 at q = (1/5, 1/5, 0), ×4, 84 cm⁻¹, 7.0 km/s, 6.2 ps, 3.5%; branch 3 at q = (1/5, 1/5, 1/5), ×8, 100 cm⁻¹, 7.0 km/s, 3.4 ps, 3.3%; branch 3 at q = (0, 1/5, 0), ×2, 54 cm⁻¹, 7.1 km/s, 9.4 ps, 3.1%; branch 2 at q = (0, 1/5, 0), ×2, 37 cm⁻¹, 4.7 km/s, 17 ps, 2.5%; branch 2 at q = (0, 0, 1/5), ×2, 27 cm⁻¹, 3.7 km/s, 28 ps, 2.4%; branch 2 at q = (0, 1/5, 1/5), ×4, 47 cm⁻¹, 4.5 km/s, 10 ps, 2.3%; branch 3 at q = (0, 1/5, 1/5), ×4, 78 cm⁻¹, 6.9 km/s, 4.5 ps, 2.3%; branch 3 at q = (1/5, 0, 1/5), ×4, 76 cm⁻¹, 6.8 km/s, 4.2 ps, 2.2%. The modes nearest Γ also stand for the longer waves that the mesh misses, so their shares, and those of the lowest frequencies, depend on the mesh.", "It would be 5% higher without four-phonon scattering, the same with one isotope of each element, and 1% higher by relaxation times. Tunnelling between modes gives 24% of it, or 0.84 W/(m K), which is left out of the shares of the heat above. Our own correction for the longest sound waves, which phono3py's mesh samples poorly, gives 10% of the conductivity. In grains of 100 nm, whose walls scatter every phonon, it is 3.14 W/(m K), or 87% as much. That includes 0.85 W/(m K) of tunnelling, which was calculated again with the walls' scattering added to the modes' widths. Of the heat in those grains, tunnelling aside, half is carried below 100 cm⁻¹ and nine tenths below 275, and the lowest three branches carry 66%. With tunnelling, the conductivity within such a grain is 3.05 W/(m K) along a, 3.66 along b and 2.71 along c. Tunnelling isn't calculated again for the mean values without four-phonon scattering and with one isotope of each element, but is held at 0.84 W/(m K).", "By the fitted force constants, the lowest optical mode at Γ is 167 cm⁻¹, with 57% of its kinetic energy on V, 28% on O and 15% on Ca; and the lowest mode of the waves that double the cell, at q = (1/2, 1/2, 1/2), is 64 cm⁻¹, with 50% of its kinetic energy on V, 33% on O and 17% on Ca. A mode can be low because its atoms are heavy, so these shares needn't show which atom is held most loosely.", "At 600 K its phonons are strongly damped. Heat then also shifts their frequencies, which is left out, and can change the value by a third or more.", "A separate calculation of its harmonic spectrum, by frozen waves, found no imaginary mode at its own wavevectors.", "The remaining notes are on the crystal's structure and ground state.", "The crystal's relaxation began in space group I4_1/amd with 14 atoms in the primitive cell, and didn't keep that symmetry.", "The crystal lies 77 meV per atom above another structure of this formula, one from the Materials Project in space group P2_1/c."]}, "run_times": {"this_property": ["Drawing of randomly displaced supercells: 3 s on 4 vCPUs (AMD EPYC).", "r²SCAN+U single point, 50 runs (spin-polarised): from 2.1 min (84 atoms, 2×2×2 k-mesh) to 19 min (140 atoms, 12 k-points) on 16 vCPUs (AMD EPYC), summing to 5.8 h.", "r²SCAN+U single point, with its SCF unconverged, 4 runs (spin-polarised): from 12 min (84 atoms, 2×2×2 k-mesh) to 26 min (140 atoms, 4 k-points) on 16 vCPUs (AMD EPYC), summing to 79 min.", "r²SCAN+U single point, 4 runs (spin-polarised): from 53 min (112 atoms, 6 k-points) to 1.8 h (140 atoms, 4 k-points) on 32 vCPUs, summing to 4.6 h.", "PBEsol+U single point, 2 runs (28 atoms, 32 k-points, spin-polarised): 31 s each on 4 vCPUs (AMD EPYC).", "PBEsol+U single point (28 atoms, 128 k-points, spin-polarised): 19 s on 16 vCPUs (AMD EPYC).", "PBEsol+U search for the lowest filling of the orbitals (28 atoms, 8 k-points, spin-polarised, light settings): 8.0 min on 4 vCPUs (AMD EPYC).", "PBEsol+U relaxation (28 atoms, 32 k-points, spin-polarised, 7 steps): 19 s on 16 vCPUs (AMD EPYC).", "PBEsol+U single point with band energies, 2 runs (28 atoms, 128 k-points, spin-polarised): 31 s (bands at 23 k-points) and 43 s (bands at 58 k-points) on 16 vCPUs (AMD EPYC).", "PBEsol+U DFPT permittivity and Born charges with their ground state (28 atoms, 72 k-points, 288-point k-mesh for the field's response in a reduced basis, spin-polarised): 11 min on 16 vCPUs (AMD EPYC).", "phono3py and FourPhonon, phonon Boltzmann transport with three-phonon scattering and randomly sampled four-phonon processes, after a fit of force constants to given forces (14 atoms, 500 three-phonon q-points): 3.4 min on 16 vCPUs (AMD EPYC).", "Together these used 268 vCPU-hours."]}}